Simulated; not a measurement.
{"formula": "TeO2", "space_group": "Pbca", "property": "band gap under pressure", "method": {"name": "r²SCAN+rVV10, from cells of slightly less and more volume with the shape and atoms relaxed, at 0 K", "program": "dft", "known_error": "In our tests of r²SCAN on nine mostly stiff crystals without moments, the gap's dE/d ln V was on average 1.0 eV from the measured one and its dE/dP 7 meV per GPa, though a soft crystal's error per GPa can be many times that."}, "notes": ["Its molecules, chains or layers are only weakly bound to one another, so the modulus, and any slope per GPa, is rough.", "The slopes leave out spin–orbit coupling, which can change them.", "The remaining notes are on the crystal's structure and ground state.", "A crystal with this formula and space group has been made, but this one began from another, predicted structure, and needn't have the same arrangement of atoms.", "The gap in r²SCAN+rVV10 is typically 20 to 30% too narrow, by our tests."], "values": {"gap_slope_with_pressure_meV_per_GPa": null, "gap_slope_with_log_volume_eV": null, "least_direct_gap_slope_with_log_volume_eV": 5.46, "hydrostatic_bulk_modulus_GPa": 28.6}, "measured": ["Measured: bulk modulus 51.3 GPa (orthorhombic)."], "structure": {"cell": {"a": 5.21, "b": 13.784, "c": 5.105}, "sites": [["Te", "8c", 0.1869, 0.1276, 0.0755], ["O", "8c", 0.0171, 0.2076, 0.3325], ["O", "8c", 0.1375, 0.5476, 0.3272]], "relaxed_in": "r²SCAN+rVV10", "starting_structure": "a calculated one from the Alexandria database"}, "ground_state": {"method": "r²SCAN+rVV10", "program": "dft", "energy_above_hull_meV_per_atom": 9, "band_gap_eV": 3.05, "band_gap_with_spin_orbit_eV": 3.0, "magnetic_order": "none"}, "notes_on_the_results": {"notes": ["With 2% less and more volume (steps of 0.02 in ln V), and the shape and atoms relaxed, the pressure changes by +0.61 and −0.53 GPa, which is a bulk modulus of 28.6 GPa. Each 1% of volume changes a by 0.11%, b by 0.14% and c by 0.76%.", "The r²SCAN+rVV10 gap changes by −110 meV when squeezed and by −10 meV when stretched. Those make no single slope, as the bottom of the conduction bands moves to another k-point when stretched. The squeezed side alone gives a dE/d ln V of 5.50 eV and the stretched side −0.48, and neither counts as a result.", "The least direct gap changes by −110 meV when squeezed and by +109 meV when stretched, so its dE/d ln V is 5.46 eV and its dE/dP is −191.1 meV per GPa.", "The remaining notes are on the crystal's structure and ground state.", "The crystal lies 9 meV per atom above another structure of this formula, a measured one (COD 1530871) in space group P4_32_12, whose strongest bonds, judged by their lengths, form a three-dimensional network."]}, "run_times": {"this_property": ["r²SCAN+rVV10 relaxation in a fixed cell, 6 runs (24 atoms, 100 k-points): from 9 s (1 step) to 35 s (5 steps) on 16 vCPUs (AMD EPYC), summing to 2.1 min.", "r²SCAN+rVV10 single point with band energies, 3 runs (24 atoms, bands at 33 k-points): from 7 s (32 k-points) to 8 s (36 k-points) on 16 vCPUs (AMD EPYC), summing to 22 s.", "Together these used 39 vCPU-minutes."]}}